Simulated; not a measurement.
{"formula": "C8H15AlN4O8P2", "space_group": "P-1", "property": "refractive index and optical absorption", "method": {"name": "r²SCAN+rVV10 by independent particles, moved to HSE06's gap, without excitons, local fields, phonons or spin–orbit coupling", "program": "dft", "known_error": "In our tests on 54 crystals with direct gaps over 1.2 eV, it missed the refractive index measured below the gap by 3% on average, while Abbe numbers were about a quarter too high, and absorption near the edge was often only half the measured."}, "notes": ["Local fields would lower the index and the absorption most for light polarised perpendicular to its chains.", "Coordinates of k are in the reciprocal axes of the conventional cell.", "The remaining notes are on the crystal's structure and ground state.", "The gap in r²SCAN+rVV10 is typically 20 to 30% too narrow, by our tests."], "values": {"refractive_index_at_long_wavelengths": 1.61, "electronic_permittivity": 2.59, "refractive_index_at_589_nm": 1.63, "refractive_index_at_589_nm_by_polarisation": {"at 39° from a": 1.51, "at 30° from b": 1.68, "at 60° from b": 1.69}, "birefringence_at_long_wavelengths": 0.163, "birefringence_at_589_nm": 0.176, "abbe_number": 47, "onset_of_direct_absorption_at_1_per_μm_eV": 5.85, "onset_above_band_gap_eV": 0.08, "onset_of_direct_absorption_at_10_per_μm_eV": 5.99, "direct_absorption_at_589_nm_per_μm": 0, "efficiency_of_an_ideal_solar_cell_0.5_μm_thick_by_direct_absorption_percent": 0.0}, "structure": {"cell": {"a": 8.422, "b": 9.465, "c": 9.988, "alpha": 109.28, "beta": 90.65, "gamma": 105.17}, "sites": [["Al", "2i", 0.2407, 0.4901, 0.4548], ["C", "2i", 0.0548, 0.9111, 0.7754], ["C", "2i", 0.1488, 0.8938, 0.8774], ["C", "2i", 0.1722, 0.1454, 0.933], ["C", "2i", 0.2174, 0.3152, 0.0085], ["C", "2i", 0.3193, 0.1327, 0.5659], ["C", "2i", 0.3289, 0.9936, 0.5712], ["C", "2i", 0.3871, 0.7399, 0.117], ["C", "2i", 0.5082, 0.8199, 0.2452], ["P", "2i", 0.0067, 0.3913, 0.6735], ["P", "2i", 0.4983, 0.3249, 0.2961], ["O", "2i", 0.0442, 0.7656, 0.3117], ["O", "2i", 0.0955, 0.3881, 0.5378], ["O", "2i", 0.1252, 0.5194, 0.8047], ["O", "2i", 0.1444, 0.5468, 0.3345], ["O", "2i", 0.3371, 0.3534, 0.3587], ["O", "2i", 0.3781, 0.6554, 0.5769], ["O", "2i", 0.4279, 0.5516, 0.7707], ["O", "2i", 0.4616, 0.1587, 0.1938], ["N", "2i", 0.0714, 0.068, 0.8123], ["N", "2i", 0.2204, 0.0409, 0.9743], ["N", "2i", 0.4216, 0.2469, 0.6808], ["N", "2i", 0.4358, 0.0261, 0.6892], ["H", "2i", 0.0179, 0.173, 0.3207], ["H", "2i", 0.0215, 0.1256, 0.7563], ["H", "2i", 0.1532, 0.3434, 0.1042], ["H", "2i", 0.1705, 0.7901, 0.8869], ["H", "2i", 0.1825, 0.3727, 0.9395], ["H", "2i", 0.249, 0.5328, 0.7933], ["H", "2i", 0.2501, 0.161, 0.4921], ["H", "2i", 0.2626, 0.7424, 0.1459], ["H", "2i", 0.2688, 0.8767, 0.5013], ["H", "2i", 0.3069, 0.0744, 0.063], ["H", "2i", 0.3498, 0.3607, 0.0436], ["H", "2i", 0.4178, 0.7963, 0.0375], ["H", "2i", 0.3875, 0.6188, 0.0695], ["H", "2i", 0.4354, 0.3662, 0.7107], ["H", "2i", 0.4709, 0.9466, 0.7266]], "relaxed_in": "r²SCAN+rVV10", "starting_structure": "a measured one from the Crystallography Open Database"}, "ground_state": {"method": "r²SCAN+rVV10", "program": "dft", "energy_above_hull_meV_per_atom": 117, "magnetic_order": "none"}, "notes_on_the_results": {"notes": ["Every transition is moved up by 0.92 eV, which makes the least direct gap 5.77 eV, as in HSE06. That is also its band gap.", "The transition across r²SCAN+rVV10's least direct gap, at the zone-boundary point k = (0, 0, 0.5), is forbidden or nearly so: its Kane energy 2|p|²/m is under 0.01 eV. The first transition at that point whose mean Kane energy is 1 eV or more lies 0.41 eV higher.", "Some polarisation reaches 1 per μm at 5.82 eV, and at 6.13 eV all of them do, a spread of 0.31 eV. The first polarisation lies at 24° from c and the last at 20° from a, 90° apart.", "Up to 13 eV, the mean ε₂, smoothed by 0.1 eV, has peaks of 2.7 at 6.5 eV, 0.86 at 7.1 eV, 0.88 at 7.5 eV and 1.6 at 8.3 eV.", "The onsets share the error of HSE06's gap. In our tests on crystals other than halides to which it gave 4 to 6 eV, HSE06 missed 14 measured band gaps by 0.4 eV on average, nearly always too narrow, and 28 edges of absorption by as much, either way."]}, "run_times": {"this_property": ["HSE06 single point with band energies (76 atoms, 8 k-points, bands at 4 k-points): 41 s on 32 vCPUs (AMD EPYC).", "r²SCAN+rVV10 single point with independent-particle optics (76 atoms, 36 k-points, 306 bands, k·p interpolation between the k-points): 81 s on 16 vCPUs (AMD EPYC).", "r²SCAN+rVV10 single point with independent-particle optics (76 atoms, 36 k-points, 1 k-point for the optics, 121 empty bands): 54 s on 16 vCPUs (AMD EPYC).", "Together these used 58 vCPU-minutes."]}}